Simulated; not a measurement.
{"formula": "KBiS2", "space_group": "R-3m", "property": "point defect", "of": {"defect": "Sn on Bi's site"}, "method": {"name": "r²SCAN+rVV10 supercell at one k-point, searched from several starting structures in PBEsol, corrected for its size, and set against HSE06's band edges", "program": "VASP 6.6.1, with our DFT code for the band edges and the permittivity, and pydefect 0.10.1 for the correction"}, "notes": ["Charges from +1 to −1 were calculated, in a supercell of 48 atoms whose images lie 11.3 Å apart. There, at one mean-value k-point, away from Γ, VASP relaxed nine defect structures with PBEsol, and then, with r²SCAN+rVV10, the best at each charge that the defect held. A relaxation stops, often at its first step in the second functional, once it is predicted to gain under 4 meV more in the first or 8 meV in the second, and that gain is counted. One that runs out of steps may have up to 50 meV left. The size correction (after Kumagai and Oba) uses a static permittivity of 8 to 60 by axis.", "Only the nearest neighbours are listed, so longer bonds may be left out.", "The remaining notes are on the crystal's structure and ground state.", "Without spin–orbit coupling, the gap in r²SCAN+rVV10 of a compound of Pb, Bi or Po can be far wider than the real one, as it is in PbTe and Bi₂Te₃.", "With spin–orbit coupling a gap in r²SCAN+rVV10 is usually too narrow, so it needn't be nearer the real one than the gap without."], "caution": "Some of these results are doubtful; see the notes after them.", "values": {"host_band_gap_eV": 2.14, "stable_charges": null, "transition_levels": [{"charges": "+1/0", "above_valence_band_eV": null, "below_conduction_band_eV": null}, {"charges": "0/-1", "above_valence_band_eV": null, "below_conduction_band_eV": null}], "formation_energy_with_fermi_level_at_valence_band_top_eV": {"+1": -1.21, "0": null, "-1": 1.98}, "formation_energy_with_fermi_level_in_mid_gap_eV": null, "growth_for_these_energies": {"favours_the_defect": "most", "chemical_potentials_from_elements_at_0_K_eV": {"Sn": -0.19, "Bi": -0.17}, "in_equilibrium_with": ["solid SnS from the Materials Project", "solid K₂SnS₃ from the Materials Project"]}, "unpaired_electrons": {"+1": 0, "0": 1, "-1": 0}}, "structure": {"cell": {"a": 4.105, "c": 22.032}, "sites": [["K", "3a", 0, 0, 0], ["Bi", "3b", 0, 0, 0.5], ["S", "6c", 0, 0, 0.2382]], "relaxed_in": "r²SCAN+rVV10", "starting_structure": "a measured one from the Crystallography Open Database"}, "ground_state": {"method": "r²SCAN+rVV10", "program": "our DFT code", "energy_above_hull_meV_per_atom": 0, "magnetic_order": "none"}, "notes_on_the_results": {"notes": ["Aligned by the mean electrostatic potential, HSE06's valence-band top lies 0.27 eV below r²SCAN+rVV10's, and its conduction-band bottom 0.09 eV above r²SCAN+rVV10's, whose gap is 1.78 eV with the supercell's settings. These values leave out spin–orbit coupling, which narrows the ground state's gap by 0.55 eV. Unless it is said below, a deep level stays put while those edges move, so its depth changes by that edge's shift.", "The charges' crossing (+1/−1) lies 1.59 eV above the valence-band top.", "At a charge of −1, it has 6 S at 2.89 to 2.93 Å, where Bi had 6 S at 2.85 Å. At a charge of +1, it has 6 S at 2.62 Å, where Bi had 6 S at 2.85 Å. At a charge of 0 the defect has the localised electron. 36% of its orbital is on one Sn, with 51% in all on six S nearby. The Sn's 6 bonds to S, of 2.62 Å, lengthen by 0.14 Å.", "These further numbers aren't settled. The distortion that traps the electron costs 0.66 eV, so that its light would peak at 0.82 eV.", "At a charge of 0 the electron is loosely trapped. In our tests such ones came out up to 1.1 eV deeper than in HSE06, so that charge's energy and levels aren't settled. That charge may be the lowest in mid-gap, so the energy there isn't settled.", "These numbers aren't settled, and are only for information. The charges that came out stable are +1, 0 and −1. With the Fermi level at the valence-band top, the formation energy came out at 0.27 eV at a charge of 0. A localised carrier's energy is from an orbital of the distorted cell without it, and moves with its band edge from r²SCAN to HSE06. Counted from the valence-band top, the runs put the level (+1/0) at 1.48 eV and the level (0/−1) at 1.70 eV. In mid-gap the formation energy came out at −0.14 eV.", "With the Fermi level less than 1.21 eV above the valence-band top, or less than 0.16 eV below the conduction-band bottom, its energy is below zero, so it would form until it had pushed the Fermi level back.", "The remaining notes are on the crystal's structure and ground state.", "Learned potentials relaxed some other structures of this formula and put them higher, and DFT didn't calculate them, so one may still be lower."], "on_the_method": {"known_error": "Twenty donors' levels were 0.15 eV from measured ones on average, but the seven deeper than 0.1 eV were 0.4 off and the worst 1.4; formation energies were 0.5 eV off for Schottky and Frenkel pairs, nearly all in halides, and a like calculation of neutral oxygen vacancies was 0.8 eV off."}}, "run_times": {"this_property": ["Our DFT code, r²SCAN single point, 2 runs (4 atoms): 4 s (100 k-points) and 6 s (392 k-points) on 4 vCPUs (AMD EPYC).", "Our DFT code, r²SCAN single point with band energies, 4 runs (4 atoms, 100 k-points): from 4 s (bands at 15 k-points) to 7 s (bands at 69 k-points) on 4 vCPUs (AMD EPYC), summing to 22 s.", "Our DFT code, HSE06 single point with band energies (4 atoms, 100 k-points, bands at 5 k-points): 34 s on 16 vCPUs (AMD EPYC).", "Our DFT code, r²SCAN single point with band energies (4 atoms, 196 k-points, bands at 4 k-points): 7 s on 4 vCPUs (AMD EPYC).", "Our DFT code, r²SCAN DFPT Γ-point phonons, permittivity and Born charges with their ground state (4 atoms, 196 k-points, further k-points of its own for the field's response): 22 s on 4 vCPUs (AMD EPYC).", "Our DFT code, r²SCAN DFPT Γ-point phonons with their ground state (4 atoms, 578 k-points): 13 s on 16 vCPUs (AMD EPYC).", "pydefect, finite-size charge corrections, 14 runs: 2 to 4 s each on 4 vCPUs, summing to 35 s.", "Its runs, timed or not, include those on the perfect crystal, and any on an element, but not those behind its hull of competing phases."]}}